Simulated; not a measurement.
{"formula": "Ta6NbPt", "space_group": "Amm2", "property": "Bader charges", "method": {"name": "r²SCAN, with Bader's analysis of the density", "program": "our DFT code", "known_error": "In our tests on over 100 crystals, our DFT code's and VASP's mean charges of an element differed by 0.01 e in the median, and by about 0.3 e at most, in perchlorates, where our DFT code's match a calculation with all the electrons."}, "notes": ["Sites are numbered by element in the order of the structure's list, and are given only where an element's atoms differ by 0.05 e or more.", "A Bader charge is not an oxidation state: in a salt it's usually smaller, and in an alloy it also counts how the atoms share the space.", "Our own script averages the atoms' charges, and gives any maximum of the density on a bond between two like atoms of a non-metal or metalloid to those atoms.", "Electrons between the atoms, as in an electride, count as an atom's unless the density has a maximum there.", "The values leave out spin–orbit coupling."], "values": {"mean_charges_e": {"Ta": 0.23, "Nb": 0.5, "Pt": -1.89}, "charges_of_unlike_sites_e": {"Ta1": 0.4, "Ta2": 0.04, "Ta3": 0.07, "Ta4": 0.41}, "mean_basin_volumes_Å3": {"Ta": 16.9, "Nb": 15.6, "Pt": 22.7}}, "structure": {"cell": {"a": 4.632, "b": 9.209, "c": 6.556}, "sites": [["Ta", "2a", 0, 0, 0], ["Ta", "2b", 0.5, 0, 0.2491], ["Ta", "4d", 0, 0.2479, 0.2466], ["Ta", "4e", 0.5, 0.2483, 0.9974], ["Nb", "2a", 0, 0, 0.4933], ["Pt", "2b", 0.5, 0, 0.7476]], "relaxed_in": "r²SCAN", "starting_structure": "a calculated one from the Alexandria database"}, "ground_state": {"method": "r²SCAN", "program": "our DFT code", "energy_above_hull_meV_per_atom": 65, "magnetic_order": "none"}, "run_times": {"this_property": ["Our DFT code, r²SCAN single point with Bader charges (8 atoms, 648 k-points): 65 s on 4 vCPUs (AMD EPYC)."]}}